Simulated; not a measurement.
{"formula": "Sr6AgN", "space_group": "C2/m", "property": "magnetic moments under pressure", "method": {"name": "r²SCAN+rVV10, from cells of slightly less and more volume with the shape and atoms relaxed, at 0 K", "program": "dft", "known_error": "In our tests of r²SCAN on three strongly magnetic metals, the net moment's fall with pressure was within 12% of the measured one in two of them, but three times too small in YFe₂, and in 29 crystals whose d ln m/d ln V was 1 or more, another meta-GGA found no magnetic order in half, and typically differed by a factor of two in the rest."}, "notes": ["Its molecules, chains or layers are only weakly bound to one another, so the modulus, and any slope per GPa, is rough."], "caution": "The crystal's structure or ground state is in some doubt; see the notes after the results.", "structure": {"cell": {"a": 7.521, "b": 12.272, "c": 7.084, "beta": 105.81}, "sites": [["Sr", "4i", 0.2497, 0, 0.6933], ["Sr", "8j", 0.1845, 0.348, 0.7381], ["Ag", "2a", 0, 0, 0], ["N", "2d", 0, 0.5, 0.5]], "relaxed_in": "r²SCAN+rVV10", "starting_structure": "a calculated one from the Alexandria database"}, "values": {"log_moment_slope_with_log_volume": 0.04, "hydrostatic_bulk_modulus_GPa": 18.1}, "ground_state": {"method": "r²SCAN+rVV10", "program": "dft", "energy_above_hull_meV_per_atom": 65, "magnetic_order": "ferromagnetic", "kind_of_order_is_decided_in_this_method": false}, "notes_on_the_results": {"notes": ["With 2% less and more volume (steps of 0.02 in ln V), and the shape and atoms relaxed, in the same magnetic order, the pressure changes by +0.37 and −0.35 GPa, which is a bulk modulus of 18.1 GPa. Each 1% of volume changes a by 0.17%, b by 0.49% and c by 0.34%, and the angles too.", "The integral of the spin density's size, which is 0.30 μB per atom, changes by −0.10% when squeezed and by +0.05% when stretched, so d ln m/d ln V is 0.04. The net moment changes by +0.011 and −0.004 μB per formula unit.", "The remaining notes are on the crystal's structure and ground state.", "The magnetic order is undecided, since no order with opposed spins was tried. DFT often gives a metal weak moments that the real one lacks, so this one's may not be real."]}, "run_times": {"this_property": ["r²SCAN+rVV10 relaxation in a fixed cell, 7 runs (8 atoms, 288 k-points, spin-polarised): from 63 s (1 step) to 2.4 min (3 steps) on 16 vCPUs (Intel Xeon), summing to 13 min."]}}